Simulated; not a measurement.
{"formula": "MgCr2O4", "space_group": "Fd-3m", "property": "dielectric response", "method": {"name": "PBEsol+U (U = 2.8 eV on Cr) perturbation theory, at 0 K, in its magnetic order and averaged over that order's domains", "program": "dft", "known_error": "In our tests of PBEsol on magnetic insulators, nearly all with a U, the electronic permittivity was typically 17% above the measured one (17 crystals, whose mean errors ran from 5 to 40%), and the static one typically 15% off, mostly too high, and at worst by about 43% (19, many measured at room temperature)."}, "notes": ["The indices and the reflectance, at normal incidence, hold well below the gap and above the vibrations, and the polarisability is by Clausius and Mossotti's relation.", "Tensors have x along a and y in the plane of a and b, and a Born tensor is that of the atom at its site's listed position, with a row for each direction of the field.", "The listed frequencies are harmonic, at Γ and transverse, with each degenerate set given once. Stability away from Γ wasn't calculated.", "The remaining notes are on the crystal's structure and ground state.", "In our tests on oxides, the gap in r²SCAN with a U missed measured ones by 0.5 eV on average, and was about as often too wide as too narrow.", "r²SCAN+U can choose the wrong magnetic order, or give one to a crystal that really has none."], "caution": "The crystal's structure or ground state is in some doubt; see the notes after the results.", "structure": {"origin_choice": 2, "cell": {"a": 8.346}, "sites": [["Mg", "8a", 0.125, 0.125, 0.125], ["Cr", "16d", 0.5, 0.5, 0.5], ["O", "32e", 0.261, 0.261, 0.261]], "relaxed_in": "r²SCAN+U (U = 1 eV on Cr)", "starting_structure": "a measured one from the Crystallography Open Database"}, "values": {"static_permittivity": 9.26, "electronic_permittivity": 4.63, "ionic_permittivity": 4.63, "refractive_index": 2.15, "principal_refractive_indices": [2.151, 2.151, 2.151], "birefringence": 0.0, "reflectance_below_the_gap": 0.134, "electronic_polarisability_Å3_per_formula_unit": 9.48, "static_permittivity_tensor": [[9.26, 0, 0], [0, 9.26, 0], [0, 0, 9.26]], "electronic_permittivity_tensor": [[4.63, 0, 0], [0, 4.63, 0], [0, 0, 4.63]], "born_charges_e": [{"site": "Mg", "mean": 2.23}, {"site": "Cr", "mean": 2.83, "tensor": [[2.83, 0.73, 0.73], [0.73, 2.83, 0.73], [0.73, 0.73, 2.83]]}, {"site": "O", "mean": -1.97, "tensor": [[-1.97, 0.16, 0.16], [0.16, -1.97, 0.16], [0.16, 0.16, -1.97]]}], "infrared_active_frequencies_cm-1": [239, 414, 474, 615], "permittivity_that_each_adds": [0.37, 0.57, 3.07, 0.62], "other_optical_frequencies_cm-1": [203, 296, 308, 420, 440, 447, 453, 472, 530, 598, 615, 661], "highest_polar_longitudinal_frequency_cm-1": 711}, "measured": ["Measured: highest zone-centre phonon 684 cm⁻¹ (single crystal, Raman).", "Measured: refractive index 2.035 (magnesiochromite (spinel), at 589 nm).", "Measured: refractive index 2 (picrochromite, cubic, at 589 nm).", "Measured: static permittivity 10 (spinel)."], "ground_state": {"method": "r²SCAN+U", "program": "dft", "energy_above_hull_meV_per_atom": 0, "magnetic_order": "antiferromagnetic"}, "notes_on_the_results": {"notes": ["Perturbation theory here doesn't take r²SCAN+U with spin, so the crystal was relaxed again in PBEsol+U, with a U of 2.8 eV on Cr. These results are for that crystal, and the structure that is given is the one from which it began. The new cell is 0.2% smaller, and its gap on the k-mesh is 2.88 eV.", "Of the 4.63 that the ions add to the mean permittivity, 3.07 comes from the vibration at 474 cm⁻¹ (kinetic energy 66% O and 34% Cr), 0.62 from that at 615 cm⁻¹ (77% O and 18% Cr) and 0.57 from that at 414 cm⁻¹ (52% Cr and 46% Mg). The lowest vibration that adds 0.1 or more is at 239 cm⁻¹ (43% Cr, 35% Mg and 22% O), and adds 0.37. The polar vibrations' mean frequency, weighted by what each adds and taken over inverse squares, is 429 cm⁻¹.", "The lowest optical vibration's kinetic energy is 76% Cr and 24% O, and the highest one's 100% O.", "The structure's symmetry forbids piezoelectricity.", "The remaining notes are on the crystal's structure and ground state.", "In its magnetic order, a distortion strains the crystal by up to 0.3% and shifts atoms by up to 0.01 Å, which is averaged out in the structure that is given."]}, "run_times": {"this_property": ["PBEsol+U single point, 2 runs (28 atoms, spin-polarised): 24 s (36 k-points) and 91 s (150 k-points) on 4 vCPUs (AMD EPYC).", "PBEsol+U relaxation (28 atoms, 36 k-points, spin-polarised, 4 steps): 61 s on 16 vCPUs (AMD EPYC).", "PBEsol+U single point with band energies, 3 runs (28 atoms, 150 k-points, spin-polarised): from 38 s (bands at 19 k-points) to 81 s (bands at 34 k-points) on 16 vCPUs, summing to 3.1 min.", "PBEsol+U DFPT Γ-point phonons, permittivity and Born charges with their ground state (28 atoms, 64 k-points, spin-polarised): 22 min on 16 vCPUs (AMD EPYC).", "Together these used 7.0 vCPU-hours."]}}